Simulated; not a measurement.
{"formula": "NiSi", "space_group": "P2_13", "property": "relaxed structure and formation energy", "method": {"name": "r²SCAN", "program": "dft", "known_error": "On alloys and other crystals with few anions or none in our tests, it missed measured formation enthalpies by 0.05 eV per atom and volumes by 1.5% on average."}, "notes": ["A learned potential took the relaxation's first steps, and DFT finished it. No distortion of lower symmetry was looked for, except any that an order of spins or orbitals brings, so the crystal may be unstable against one.", "The hull is built from a list of measured and predicted phases of these elements, in the same method. Most of those were relaxed by a learned potential and then loosely by DFT, which in a few left the potential's cell as it was.", "In our tests the cohesive energies of 22 transition metals missed by 0.4 eV per atom on average, and a compound carries its elements' errors in proportion.", "The states at the Fermi level are averaged over about 0.1 eV.", "The measured crystal that matches it was made under high pressure, and may be only metastable at normal pressure.", "The formation energy is relative to ferromagnetic fcc Ni and diamond Si.", "A real form can lie above another if it is made at high pressure or temperature. DFT can also misrank two forms, as r²SCAN puts rutile above anatase, and hcp Co above bcc."], "structure": {"cell": {"a": 4.464}, "sites": [["Ni", "4a", 0.1013, 0.1013, 0.1013], ["Si", "4a", 0.4032, 0.4032, 0.4032]], "relaxed_in": "r²SCAN", "before_relaxation": {"source": "a measured one from the Crystallography Open Database", "space_group": "P2_13", "cell": {"a": 4.497}, "sites": [["Ni", "4a", 0.103, 0.103, 0.103], ["Si", "4a", 0.3899, 0.3899, 0.3899]]}}, "values": {"formation_energy_eV_per_atom": -0.367, "energy_above_hull_meV_per_atom": 108, "cohesive_energy_eV_per_atom": 5.03, "band_gap_eV": 0.0, "states_at_fermi_level_per_eV_per_atom": 0.3, "unenhanced_sommerfeld_coefficient_mJ_per_K2_per_mol_of_atoms": 0.72, "density_g_per_cm3": 6.48, "volume_Å3_per_atom": 11.12, "magnetic_order": "none", "dimensions_of_bonding": 3, "is_polar": false, "nearest_neighbours_Å": {"Ni–Si": 2.33}, "neighbours": {"Ni": "7 Si (1 at 2.33, 3 at 2.38 and 3 at 2.42 Å) and 6 Ni at 2.75 Å", "Si": "7 Ni (1 at 2.33, 3 at 2.38 and 3 at 2.42 Å) and 6 Si at 2.76 Å"}, "lowest_mixture_of_other_formulas": [{"formula": "Ni3Si2", "space_group": "Cmcm", "share_of_atoms": 0.625, "formation_energy_eV_per_atom": -0.504, "structure_is_from": "the Materials Project"}, {"formula": "NiSi2", "space_group": "Fm-3m", "share_of_atoms": 0.375, "formation_energy_eV_per_atom": -0.351, "structure_is_from": "the Materials Project"}], "energy_above_that_mixture_meV_per_atom": 80}, "measured": ["Measured at an unlisted temperature: a = 4.497 Å (Wood et al., Journal of Applied Crystallography, 2013; COD 2300376). That crystal was made under high pressure. The relaxed volume is 2.2% smaller. In the measured cell, the relaxed fractional coordinates put every atom within 0.11 Å of its measured place.", "The measured bulk modulus is 161 GPa, at room temperature, by x-ray diffraction under pressure, on a powder (Lord et al., Journal of Applied Crystallography, 2012).", "Measured on NiSi (Pnma): Sommerfeld coefficient 0.865 mJ/(K² mol of atoms).", "Measured on NiSi (Pnma): band gap 0 eV (metallic, no gap).", "Measured on NiSi (Pnma): band gap 0 eV (a metal, no gap).", "Measured on NiSi (B31 (MnP type), Pnma): density 5.86 g/cm³.", "Measured on NiSi (orthorhombic, Pnma): density 5.97 g/cm³ (calculated from X-ray lattice constants).", "Measured on NiSi (Pnma): formation enthalpy -86.3 kJ/mol.", "Measured on NiSi (Pnma): formation enthalpy -20.6 kcal/mol (298 K).", "Measured on SiNi (Pnma): volume 12.09 Å³/atom (diffraction)."], "notes_on_the_results": {"notes": ["The crystal lies 108 meV per atom above another structure of this formula, a measured one (COD 2300558) in space group Pnma. That structure has a formation energy of −0.475 eV per atom and 11.9 Å³ per atom, and is listed with 8 atoms in its primitive cell. On its own mesh of k-points, that structure's gap is zero in r²SCAN.", "The relaxed crystal is itself among the listed phases, one from the Materials Project, and the Materials Project or the COD lists a sample in its space group.", "No lower state came from starting with parallel spins."]}, "run_times": {"relaxation_and_ground_state": ["The learned potential PET-OMat, first guess at the structure, which DFT may not use (8 atoms): 9 s on 4 vCPUs (AMD EPYC).", "r²SCAN single point, 5 runs (8 atoms): from 4 s (432 k-points, light settings) to 22 s (5×5×5 k-mesh, spin-polarised) on 4 vCPUs, summing to 72 s.", "r²SCAN relaxation (8 atoms, 432 k-points, 5 steps): 39 s on 4 vCPUs (AMD EPYC).", "r²SCAN single point with band energies (8 atoms, 500 k-points, bands at 162 k-points): 17 s on 4 vCPUs (AMD EPYC).", "Together these used 9.1 vCPU-minutes."]}}